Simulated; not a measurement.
{"formula": "Rb2LiVO4", "space_group": "Cmc2_1", "property": "Seebeck coefficient against doping and temperature", "of": {"carriers": "electrons"}, "method": {"name": "Boltzmann equation at a constant relaxation time, on HSE06's bands with spin–orbit coupling, as our own script fitted them to its levels and r²SCAN's", "program": "The DFT code and BoltzTraP2 26.3.1", "known_error": "In our only tests with gaps over 1 eV in r²SCAN, on three oxides and TiCoSb, whose gaps reach 2.2 eV, it fell short of all 14 measured coefficients, typically by a third."}, "notes": ["BoltzTraP2 interpolated the bands from 83 k-points that symmetry leaves distinct, and misses further points near the edges by about 1 meV.", "Each mass is that of one parabolic band with as many electrons and the same conductivity or Seebeck coefficient.", "The values without an axis are for grains of all orientations side by side.", "While one sign of carrier conducts, the coefficient depends on how the relaxation time changes with energy, and not on its length. The second set of values has scattering in proportion to the density of states, which in doped crystals missed measurements by more, nearly always falling short, and sometimes had the wrong sign.", "Doping only moves the Fermi level in the static crystal's bands, which is crude at 10²¹ per cm³. Phonon drag and polarons are left out, and whether the crystal can be so doped or so heated isn't calculated.", "The remaining notes are on the crystal's structure and ground state.", "In a chromate or an alkali metal's vanadate, the gap in r²SCAN can be too wide, as four were by 15 to 23% in our tests."], "caution": "Some of these results are doubtful; see the notes after them.", "structure": {"cell": {"a": 5.859, "b": 11.684, "c": 7.878}, "sites": [["Rb", "4a", 0, 0.062, 0], ["Rb", "4a", 0, 0.3952, 0.1402], ["Li", "4a", 0, 0.2012, 0.4188], ["V", "4a", 0, 0.3091, 0.7008], ["O", "4a", 0, 0.1638, 0.6674], ["O", "4a", 0, 0.3656, 0.5002], ["O", "8b", 0.2385, 0.3535, 0.8074]], "relaxed_in": "r²SCAN", "starting_structure": "a measured one from the Crystallography Open Database"}, "values": {"net_doping_per_cm3": [1e+18, 1e+19, 1e+20, 1e+21], "seebeck_coefficient_microvolt_per_K": {"300 K": [-741, -543, -346, -158], "600 K": [-804, -606, -408, -210], "900 K": [-833, -635, -437, -237]}, "seebeck_coefficient_with_scattering_by_density_of_states_microvolt_per_K": {"300 K": [-684, -486, -290, -113], "600 K": [-767, -569, -371, -176], "900 K": [-812, -616, -418, -221]}, "seebeck_coefficient_by_axis_microvolt_per_K": {"a": {"300 K": [-718, -519, -321, -130], "600 K": [-805, -607, -409, -217], "900 K": [-851, -652, -454, -258]}, "b": {"300 K": [-718, -520, -325, -156], "600 K": [-817, -618, -420, -227], "900 K": [-846, -647, -449, -250]}, "c": {"300 K": [-756, -558, -360, -168], "600 K": [-802, -603, -404, -204], "900 K": [-824, -626, -427, -226]}}, "conductivity_over_relaxation_time_1e18_per_ohm_m_s": {"300 K": [0.0037, 0.037, 0.36, 3.1], "600 K": [0.0022, 0.022, 0.22, 2.0], "900 K": [0.0014, 0.014, 0.14, 1.3]}, "conductivity_over_relaxation_time_by_axis_1e18_per_ohm_m_s": {"a": {"300 K": [0.003, 0.03, 0.29, 2.3], "600 K": [0.0016, 0.016, 0.16, 1.4], "900 K": [0.0011, 0.011, 0.11, 1.0]}, "b": {"300 K": [0.0013, 0.013, 0.13, 0.98], "600 K": [0.00079, 0.0079, 0.078, 0.72], "900 K": [0.00055, 0.0055, 0.055, 0.52]}, "c": {"300 K": [0.0067, 0.067, 0.66, 6.1], "600 K": [0.0042, 0.042, 0.41, 3.8], "900 K": [0.0027, 0.027, 0.27, 2.5]}}, "fermi_level_above_the_conduction_band_bottom_eV": {"300 K": [-0.17, -0.11, -0.05, 0.02], "600 K": [-0.39, -0.27, -0.15, -0.03], "900 K": [-0.64, -0.46, -0.28, -0.1]}, "conductivity_mass_in_electron_masses": {"300 K": [7.7, 7.7, 7.8, 9.0], "600 K": [13, 13, 13, 14], "900 K": [20, 20, 20, 21]}, "seebeck_mass_in_electron_masses": {"300 K": [6.8, 6.8, 6.8, 6.6], "600 K": [5.6, 5.5, 5.5, 5.2], "900 K": [4.6, 4.6, 4.6, 4.4]}, "highest_power_factor_over_relaxation_time_1e10_W_per_m_K2_s": {"300 K": 7.9, "600 K": 8.6, "900 K": 7.5}, "doping_at_that_power_factor_per_cm3": {"300 K": 8e+20, "600 K": 1e+21, "900 K": 1e+21}, "seebeck_coefficient_at_that_power_factor_microvolt_per_K": {"300 K": -176, "600 K": -210, "900 K": -237}, "gap_of_these_bands_eV": 5.62}, "ground_state": {"method": "r²SCAN", "program": "dft", "energy_above_hull_meV_per_atom": 0, "magnetic_order": "none"}, "notes_on_the_results": {"notes": ["The electrons are so heavy that they may hop rather than move in bands, which the calculation assumes.", "The bands are r²SCAN's, corrected by a fit to HSE06's own levels at 38 k-points. Near the edges the fit misses a point that is left out of it by about 1 meV, on average.", "The bands have a gap of 5.62 eV, against a gap of 4.39 eV in r²SCAN with spin–orbit coupling.", "Within 0.3 eV of their bottom, the conduction bands have minima at the zone-boundary point k = (0.5, 0.5, 0) (2 valleys), at a point near k = (0.35, 0.99, 0) (2 valleys, 0.10 eV higher), at Γ (one valley, in one spin–orbit branch, 0.13 eV higher), at Γ (one valley, 0.18 eV higher) and further off at other points. Here k is in the reciprocal axes of the conventional cell. Valleys with a barrier of under 15 meV between them count as one. Where the coupling parts the spins, a valley that is named for a point may lie beside it.", "The highest power factor is sought among the dopings of 10¹⁷ to 10²¹ per cm³ that give the coefficient the carriers' own sign, and leave the Fermi level within 0.5 eV of the gap. At 600 and 900 K it is still rising at one of those limits."]}, "run_times": {"this_property": ["r²SCAN+SOC single point with band energies, 3 runs (16 atoms, 45 k-points): from 22 s (bands at 37 k-points) to 37 s (bands at 8 k-points) on 16 vCPUs, summing to 91 s.", "Gaussian-process model of a hybrid's correction to the bands, 3 runs: 2 to 3 s each on 4 vCPUs (AMD EPYC), summing to 7 s.", "HSE06+SOC single point with band energies, 3 runs (16 atoms, 3×3×3 k-mesh, light settings): from 2.1 min (bands at 9 k-points) to 2.9 min (bands at 12 k-points) on 16 vCPUs (AMD EPYC), summing to 7.5 min.", "BoltzTraP2, band interpolation and Boltzmann transport (16 atoms, 32 bands, 83 irreducible k-points): 11 s on 4 vCPUs (AMD EPYC).", "BoltzTraP2, band interpolation and search for valleys (16 atoms, 32 bands, 83 irreducible k-points): 4 s on 4 vCPUs (AMD EPYC).", "Together these used 2.4 vCPU-hours."]}}